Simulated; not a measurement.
{"formula": "Th2PtP2", "space_group": "P6_3/mmc", "property": "orbital make-up of the electronic states", "method": {"name": "r²SCAN, with Löwdin's projections of the states", "program": "our DFT code", "known_error": "In our tests on 61 crystals, our DFT code and VASP agreed within 0.05 eV on a centre and 1 point on a share nine times in ten, but another choice of orbitals often changes a share by 10 to 60% of itself, and typically moves a centre by 0.1 eV, or by 0.3 for an early metal's d and 0.7 for a metal's p."}, "notes": ["Our DFT code projects the states on free atoms' orbitals, made orthogonal by Löwdin's method, and our own script averages over energy, so counts and shares are approximate.", "A shell's centre is the mean energy of the middle 80% of its filled states, over all its element's atoms, and its marks are the means around their 10% and 90% points. Its count includes its share of the bonds, so a formally empty shell has one too.", "Energies are from the Fermi level, and states are counted down to −12 eV, or −17 for Th 6d and P 3p. A shell may have gaps between its marks, so its centre is a mean and needn't be a level. Weight in a distant band can pull a mark far out, and the centre too.", "Densities of states are of both spins, and are converged to about 5%, except beside narrow peaks and in dips. Those at the Fermi level are averaged over about 0.1 eV, so beside a steep edge they take in its tail.", "The rest of the states lies in shells that aren't named, such as most elements' outer s, or in no orbital, as between the atoms. Most metals' empty p shells aren't projected on, so their neighbours' counts and shares take in part of that weight.", "The d shell of Th is wide enough to take in part of the neighbours' states, so its weight in the filled states and at the Fermi level can be too high.", "The f shell of Th is empty in the free atom, so its count is mixed in from other states, and its weight in the filled states and at the Fermi level depends much on the projection.", "These states are calculated without spin–orbit coupling, which would split Pt 5d, Th 5f and Th 6d."], "structure": {"cell": {"a": 4.169, "c": 14.766}, "sites": [["Th", "4f", "1/3", "2/3", 0.6115], ["Pt", "2b", 0, 0, 0.25], ["P", "2a", 0, 0, 0], ["P", "2c", "1/3", "2/3", 0.25]], "relaxed_in": "r²SCAN", "starting_structure": "a calculated one from the Alexandria database"}, "values": {"filled_shells": {"Th 6d": {"electrons_per_atom": 2.8, "centre_eV": -3.08, "lower_mark_eV": null, "upper_mark_eV": -0.6}, "Th 5f": {"electrons_per_atom": 0.5, "centre_eV": -2.4, "lower_mark_eV": -5.9, "upper_mark_eV": -0.4}, "Pt 5d": {"electrons_per_atom": 8.8, "centre_eV": -4.4, "lower_mark_eV": -6.3, "upper_mark_eV": -2.2}, "P 3p": {"electrons_per_atom": 3.6, "centre_eV": -3.68, "lower_mark_eV": -6.5, "upper_mark_eV": -1.8}}, "states_at_the_fermi_level_per_eV_per_atom": 0.21, "mean_states_per_eV_per_atom_in_ranges_from_the_fermi_level": {"−1.5 to 0 eV": 0.34, "−0.3 to 0 eV": 0.23, "0 to 0.3 eV": 0.21, "0 to 1.5 eV": 0.59}, "shares_at_the_fermi_level_percent": {"Th 6d": 58, "Th 5f": 22, "P 3p": 6, "Pt 5d": 4, "the rest": 10}, "states_at_the_fermi_level_per_eV_per_atom_of_its_element": {"Th 6d": 0.3, "Th 5f": 0.12, "Pt 5d": 0.047, "P 3p": 0.032}}, "ground_state": {"method": "r²SCAN", "program": "our DFT code", "energy_above_hull_meV_per_atom": 0, "magnetic_order": "none"}, "notes_on_the_results": {"notes": ["Part of Th 6d lies far down, among the s bands, which pull its lower mark down to −8.6 eV, so that isn't given as a value.", "Within 1.5 eV of the Fermi level the density of states, per eV and atom and averaged over about 0.1 eV, is highest (1.32) at the upper end of that range. Within 1.5 eV of the Fermi level it is lowest (0.16) at −1.35 eV."]}, "run_times": {"this_property": ["Our DFT code, r²SCAN single point with density of states (10 atoms, 300 k-points, 1,620-point k-mesh for the density of states): 8 s on 16 vCPUs (AMD EPYC)."]}}